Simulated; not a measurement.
{"formula": "Zr2TaC2", "space_group": "C2/c", "property": "surface energy and work function", "of": {"face": "(0 1 0)", "termination": "half a plane of Zr, with half a plane of Zr at 0.08 Å and ZrC2 at 1.74 Å beneath it as cut"}, "method": {"name": "r²SCAN on a slab", "program": "dft", "known_error": "In our r²SCAN tests, work functions were 0.2 eV too low on average and up to 0.7 (37 faces of 16 crystals), and five elements' mean surface energies within 21% of measurement; compounds' are untested."}, "notes": ["The surface stress is rough: in our test on one face of a metal, it went from 0.8 to 1.9 N/m with the mesh and the thickness.", "The cut isn't flat, but goes round some atoms.", "The slab is bare and stoichiometric. A learned potential (PET-OMat) chose its cut and starting positions, from which r²SCAN relaxed it. A reconstruction may have been missed, and no other thickness was tried.", "The values leave out spin–orbit coupling."], "values": {"surface_energy_J_per_m2": 2.56, "work_function_eV": 2.64, "tensile_surface_stress_averaged_over_directions_N_per_m": 0.3, "outer_atoms_move_out_from_slab_middle_A": {"Zr": -0.21}}, "structure": {"cell": {"a": 5.589, "b": 9.951, "c": 5.581, "beta": 107.77}, "sites": [["Zr", "4e", 0, 0.0766, 0.25], ["Zr", "4e", 0, 0.7542, 0.25], ["Ta", "4e", 0, 0.4403, 0.25], ["C", "8f", 0.2377, 0.4188, 0.0005]], "relaxed_in": "r²SCAN", "starting_structure": "a calculated one from the Alexandria database", "slab": {"atoms": 60, "thickness_A": 14.9, "surface_cell": {"a": 6.58, "b": 9.02, "gamma": 89.9}}}, "ground_state": {"method": "r²SCAN", "program": "dft", "energy_above_hull_meV_per_atom": 48, "magnetic_order": "none"}, "notes_on_the_results": {"notes": ["The cut breaks 23.6 Zr–Ta (3.12 to 3.62 Å), 23.6 Zr–Zr (3.21 to 3.31 Å) and 13.5 Zr–C (2.35 to 2.36 Å) bonds per nm², for the two new faces together.", "Another cut of this face gives 2.66 J/m²."]}, "run_times": {"this_property": ["The learned potential PET-OMat, first guess at the structure, which DFT may not use (10 atoms): 8 s on 4 vCPUs (AMD EPYC).", "The learned potential PET-OMat, screening and relaxations of candidate slabs, 3 runs (at most 112 atoms): from 43 s (1 face) to 3.0 min (17 faces) on 16 vCPUs, summing to 5.0 min.", "r²SCAN relaxation in a fixed cell, 4 runs (cell with vacuum): from 42 s (30 atoms, 49 k-points, 5 steps) to 78 s (60 atoms, 24 k-points, 5 steps) on 16 vCPUs (AMD EPYC), summing to 4.2 min.", "r²SCAN single point, 4 runs: from 46 s (30 atoms, 100 k-points, cell with vacuum) to 1.7 min (60 atoms, 54 k-points, cell with vacuum) on 16 vCPUs, summing to 4.9 min.", "r²SCAN single point, 3 runs (10 atoms): from 53 s (1,400 k-points) to 3.1 min (1,344 k-points) on 4 vCPUs, summing to 6.3 min.", "r²SCAN single point (50 atoms, 48 k-points, cell with vacuum): 5 s on one H100 GPU.", "Together these used 4.2 vCPU-hours and 5 s of an H100.", "These runs were for 4 cuts of its faces together."]}}